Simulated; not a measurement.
{"formula": "Fe3NiIr4", "space_group": "I4/mmm", "property": "plasma frequency and Fermi velocity", "method": {"name": "r²SCAN", "program": "The DFT code and BoltzTraP2 26.3.1", "known_error": "In our tests on 28 metals, its plasma frequencies missed the measured ones by 13% in the median and were mostly too high, most of all in the magnets Fe and FeSn, at 1.7 and 2.6 times the measured."}, "notes": ["BoltzTraP2 interpolated the bands from 1129 irreducible k-points. The sums over the Fermi surface are at 300 K, without spin–orbit coupling, averaged over magnetic domains. The plasma frequency is Drude's, unscreened. All electrons are taken to have one mean free path λ, which isn't calculated. Correlations that make electrons heavier are left out.", "These are the figures of the magnetic order that is given, and can change much with that order.", "The remaining notes are on the crystal's structure and ground state.", "r²SCAN puts the magnetic metals Cr, Fe and Co too low in energy beside many of their compounds, so one that has been made can seem unstable, most of all where that element is among its competing phases.", "r²SCAN can give a metal moments that are too large, or that the real one lacks, and can choose the wrong order."], "values": {"plasma_frequency_eV": 4.0, "rms_fermi_velocity_1e5_m_per_s": 3.85, "resistivity_times_mean_free_path_1e-16_ohm_m2": 13.2, "lowest_plasma_frequency_eV": 3.68, "highest_plasma_frequency_eV": 4.16, "resistivity_times_mean_free_path_along_best_axis_1e-16_ohm_m2": 12.2, "resistivity_times_mean_free_path_along_worst_axis_1e-16_ohm_m2": 15.6}, "structure": {"cell": {"a": 3.908, "c": 13.736}, "sites": [["Fe", "2a", 0, 0, 0], ["Fe", "4e", 0, 0, 0.2503], ["Ni", "2b", 0, 0, 0.5], ["Ir", "8g", 0, 0.5, 0.1248]], "relaxed_in": "r²SCAN", "starting_structure": "a calculated one from the Alexandria database"}, "ground_state": {"method": "r²SCAN", "program": "dft", "energy_above_hull_meV_per_atom": 28, "magnetic_order": "antiferromagnetic"}, "notes_on_the_results": {"notes": ["The plasma frequency is 4.16 eV in the ab plane and 3.68 along c, with a root mean square of 4.00. On their own k-mesh, these sums have 0.54 states per eV and atom at the Fermi level.", "The resistivity times λ is 12.2 × 10⁻¹⁶ Ω m² in the ab plane and 15.6 along c, with a harmonic mean of 13.2."]}, "run_times": {"this_property": ["r²SCAN single point with band energies, 11 runs (16 atoms, 480 k-points, spin-polarised): from 33 s (bands at 282 k-points) to 2.0 min (bands at 320 k-points) on 16 vCPUs, summing to 13 min.", "BoltzTraP2, band interpolation and Boltzmann transport, 4 runs (16 atoms, 24 bands): from 6 s (80 irreducible k-points) to 15 s (1,129 irreducible k-points) on 4 vCPUs (AMD EPYC), summing to 40 s.", "Together these used 3.5 vCPU-hours."]}}